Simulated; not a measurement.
{"formula": "BaSr2Ga2Al3", "space_group": "P6_3/mmc", "property": "relaxed structure and formation energy", "method": {"name": "r²SCAN", "program": "dft", "known_error": "On alloys and other crystals with few anions or none in our tests, it missed measured formation enthalpies by 0.05 eV per atom and volumes by 1.5% on average. Its competing phases and elements may have used any of our builds. Put on one zero, their energies agreed within 0.13 meV per atom in nine of ten, but about one magnetic run in fifty ended in another state."}, "notes": ["A learned potential took the relaxation's first steps, and DFT finished it. No distortion of lower symmetry was looked for, except any that an order of spins or orbitals brings, so the crystal may be unstable against one.", "The hull is built from a list of measured and predicted phases of these elements, in the same method. Most of those were relaxed by a learned potential and then loosely by DFT, which in a few left the potential's cell as it was.", "The states at the Fermi level are averaged over about 0.1 eV.", "Our list of phases has no other structure of this formula, so none was compared."], "structure": {"cell": {"a": 5.795, "c": 14.4}, "sites": [["Ba", "2a", 0, 0, 0], ["Sr", "4f", "1/3", "2/3", 0.1231], ["Ga", "4f", "1/3", "2/3", 0.6074], ["Al", "6h", 0.8381, 0.6762, 0.25]], "relaxed_in": "r²SCAN", "before_relaxation": {"source": "a calculated one, made by putting other elements into a structure from the Materials Project or the Crystallography Open Database and relaxing it with the learned potential PET-OMat", "space_group": "P6_3/mmc", "cell": {"a": 5.877, "c": 14.317}, "sites": [["Ba", "2a", 0, 0, 0], ["Sr", "4f", "1/3", "2/3", 0.1244], ["Ga", "4f", "1/3", "2/3", 0.6072], ["Al", "6h", 0.8406, 0.6812, 0.25]]}}, "values": {"formation_energy_eV_per_atom": -0.445, "energy_above_hull_meV_per_atom": 0, "cohesive_energy_eV_per_atom": 3.21, "band_gap_eV": 0.0, "states_at_fermi_level_per_eV_per_atom": 0.35, "unenhanced_sommerfeld_coefficient_mJ_per_K2_per_mol_of_atoms": 0.81, "density_g_per_cm3": 4.23, "volume_Å3_per_atom": 26.18, "magnetic_order": "none", "dimensions_of_bonding": 3, "is_polar": false, "nearest_neighbours_Å": {"Ga–Al": 2.68, "Sr–Ga": 3.32, "Ba–Ga": 3.69}, "neighbours": {"Ba": "6 Ga at 3.69 Å, 6 Sr at 3.79 Å and 6 Al at 3.95 Å", "Sr": "4 Ga (1 at 3.32 and 3 at 3.35 Å), 6 Al at 3.43 Å, 1 Sr at 3.66 Å and 3 Ba at 3.79 Å", "Ga": "3 Al at 2.68 Å, 4 Sr (1 at 3.32 and 3 at 3.35 Å) and 3 Ba at 3.69 Å", "Al": "2 Ga at 2.68 Å, 4 Al (2 at 2.81 and 2 at 2.98 Å), 4 Sr at 3.43 Å and 2 Ba at 3.95 Å [icosahedron]"}, "lowest_mixture_of_other_formulas": [{"formula": "Ba3Sr3Ga4Al6", "space_group": "P3m1", "share_of_atoms": 0.667, "formation_energy_eV_per_atom": -0.438, "structure_is_from": "our own calculations"}, {"formula": "Sr3Ga2Al3", "space_group": "P6_3/mmc", "share_of_atoms": 0.333, "formation_energy_eV_per_atom": -0.426, "structure_is_by_analogy": true}], "energy_above_that_mixture_meV_per_atom": -11}, "notes_on_the_results": {"notes": ["The formation energy is relative to bcc Ba, fcc Sr (ferromagnetic in r²SCAN, unlike the real metal; the moments lower that metal by about 8 meV per Sr atom), α-Ga and fcc Al.", "The relaxed crystal is itself among the listed phases, one from our own calculations.", "No moments survive from a start with parallel spins."]}, "run_times": {"relaxation_and_ground_state": ["The learned potential PET-MAD, first guess at the structure, which DFT may not use (16 atoms): 17 s on 4 vCPUs (AMD EPYC).", "r²SCAN single point, 3 runs (16 atoms): from 12 s (108 k-points, light settings) to 17 s (108 k-points, spin-polarised, light settings) on 4 vCPUs (AMD EPYC), summing to 45 s.", "r²SCAN single point (16 atoms, 324 k-points): 5 s on 16 vCPUs (AMD EPYC).", "r²SCAN relaxation (16 atoms, 147 k-points, 4 steps): 9 s on 16 vCPUs (AMD EPYC).", "r²SCAN single point with band energies (16 atoms, 147 k-points, bands at 71 k-points): 16 s on 16 vCPUs (AMD EPYC).", "Together these used 12 vCPU-minutes."]}}